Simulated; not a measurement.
{"formula": "Gd2RuO6", "space_group": "C2/c", "property": "electronic permittivity and Born charges", "method": {"name": "HSE06 perturbation theory, with the ions held, on the structure from r²SCAN, in its magnetic order and averaged over that order's domains", "program": "dft", "known_error": "In our tests of HSE06 on 15 magnetic insulators, beside four in which it gave no value or didn't finish, the electronic permittivity was typically 6% from the measured one, and no crystal's mean error was much over 10%, except in two compounds of Eu, whose values were 20 and 51% too high, but no tested crystal had a moment on a 4d or 5d metal."}, "notes": ["The indices and the reflectance, at normal incidence, hold well below the gap and above the vibrations, and the polarisability is by Clausius and Mossotti's relation. A single permittivity is a mean over directions, and the single index and the reflectance follow from the mean electronic permittivity. The principal indices are listed lowest first, and the birefringence is their spread.", "Tensors have x along a and y in the plane of a and b, and a Born tensor is that of the atom at its site's listed position, with a row for each direction of the field. An element's sites are numbered in the structure's order.", "The structure's stability wasn't tested in HSE06.", "The remaining notes are on the crystal's structure and ground state.", "r²SCAN can choose the wrong magnetic order, or give one to a crystal that really has none."], "caution": "Some of these results are doubtful; see the notes after them.", "values": {"electronic_permittivity": 4.8, "refractive_index": 2.19, "principal_refractive_indices": [2.131, 2.183, 2.26], "birefringence": 0.129, "reflectance_below_the_gap": 0.139, "electronic_polarisability_Å3_per_formula_unit": 15.8, "electronic_permittivity_tensor": [[5.11, 0, -0.02], [0, 4.54, 0], [-0.02, 0, 4.77]], "born_charges_e": [{"site": "Gd1", "mean": 4.26, "tensor": [[4.7, 0, 0.48], [0, 4.4, 0], [0.62, 0, 3.68]]}, {"site": "Gd2", "mean": 4.51, "tensor": [[5.28, 0, -0.32], [0, 3.46, 0], [-0.05, 0, 4.78]]}, {"site": "Gd3", "mean": 4.43, "tensor": [[4.27, -0.35, 0.15], [0.22, 4.42, -0.94], [-0.61, 0.2, 4.61]]}, {"site": "Ru", "mean": 4.59, "tensor": [[5.29, 0.19, -0.43], [0.46, 4.13, -0.38], [0.25, -0.14, 4.35]]}, {"site": "O1", "mean": -2.53, "tensor": [[-2.75, 0.05, 0.17], [-0.03, -2.67, 0.03], [0.14, -0.05, -2.18]]}, {"site": "O2", "mean": -1.89, "tensor": [[-2.63, 1.37, 0.35], [0.99, -2.06, 0.14], [0.27, 0.06, -0.99]]}, {"site": "O3", "mean": -2.83, "tensor": [[-3.3, 0.03, 0.14], [0.04, -2.58, 0.13], [0.33, 0.08, -2.61]]}, {"site": "O4", "mean": -1.95, "tensor": [[-1.26, -0.18, -0.39], [-0.04, -1.45, -0.72], [-0.48, -0.63, -3.14]]}, {"site": "O5", "mean": -2.0, "tensor": [[-1.46, 0.36, -0.67], [0.33, -1.62, 0.84], [-0.83, 0.46, -2.92]]}, {"site": "O6", "mean": -2.2, "tensor": [[-3.15, -0.96, 0.6], [-1.33, -2.1, 0.05], [0.64, 0.11, -1.36]]}]}, "structure": {"cell": {"a": 16.333, "b": 11.218, "c": 5.443, "beta": 108.43}, "sites": [["Gd", "4e", 0, 0.1074, 0.25], ["Gd", "4e", 0, 0.6333, 0.25], ["Gd", "8f", 0.176, 0.1099, 0.8749], ["Ru", "8f", 0.1506, 0.3523, 0.45], ["O", "8f", 0.0738, 0.2362, 0.5872], ["O", "8f", 0.0782, 0.4646, 0.4865], ["O", "8f", 0.0929, 0.0184, 0.0716], ["O", "8f", 0.1066, 0.2797, 0.1425], ["O", "8f", 0.2298, 0.2964, 0.7378], ["O", "8f", 0.2313, 0.4476, 0.3702]], "relaxed_in": "r²SCAN", "starting_structure": "a guess, made by putting other elements into another crystal's structure, and relaxing or resizing it with learned potentials"}, "ground_state": {"method": "r²SCAN", "program": "dft", "energy_above_hull_meV_per_atom": 15, "magnetic_order": "antiferromagnetic", "kind_of_order_is_decided_in_this_method": false}, "notes_on_the_results": {"notes": ["Where the gap without exact exchange is narrow or closed, as it is here, HSE06's electronic permittivity can be far off.", "The remaining notes are on the crystal's structure and ground state.", "The magnetic order is undecided, since the lowest states are too close to rank with confidence.", "Without a U, the gap in r²SCAN of a compound with moments on an open d shell can be several times too narrow.", "The ground state leaves out spin–orbit coupling, which is strong on Ru, and can change or remove the moments, and with them the order and any gap."]}, "run_times": {"this_property": ["HSE06 single point (72 atoms, 12 k-points, spin-polarised): 5.0 min on 16 vCPUs (Intel Xeon).", "HSE06 DFPT permittivity and Born charges with their ground state (72 atoms, 12 k-points, further k-points of its own for the field's response, spin-polarised): 1.8 h on 32 vCPUs (Intel Xeon).", "Together these used 58 vCPU-hours."]}}